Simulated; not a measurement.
{"material": "amorphous Sc₀.₈Mg₀.₂O₁.₄ on 4H-SiC", "family": "amorphous insulators on GaN and silicon carbide", "design": {"channel": "4H-SiC", "host": "Sc", "guest": "Mg", "share": 0.2, "nitrogen": 0}, "what": "one cell of amorphous Sc₀.₈Mg₀.₂O₁.₄", "formula": "Mg9Sc36O63", "method": "Quenched from the melt with the learned potential PET-MAD, which also gave the vibrations, and relaxed with its cell in r²SCAN (our DFT code). The gap with vibrations is from one snapshot, so its difference from the gap at rest is noisy. A gap is at Γ. It passes over one filled level for every 20 anions, and up to as many empty ones that are spread over fewer than ten atoms. Our DFT code is version 0.2.0, and VASP is version 6.6.1, in our patched build r10. PET-MAD gives forces in two ways, as the gradient of its energy and by a quicker direct prediction, which needn't agree with it. This cell was quenched with the gradient, and the glasses in the method's own check against measurements with the direct forces. The optical permittivity is from r²SCAN in VASP.", "check_against_measurements": {"summary": "Barriers for holes were compared with 18 photoemission values from three groups, mostly of simple oxides on GaN. A change of insulator within one group's values was 0.63 eV off, against 1.03 eV for predicting no change, but among the metal oxides alone it was hardly better than predicting no change. Barriers for electrons failed the same check (1.6 eV off, no better than no change), and oxynitrides, the interface's own dipole and the other properties are unchecked.", "properties": {"barrier for holes": {"bar": "missed, with an error in a change of 0.63 eV, where 0.5 was allowed and predicting no change gives 1.03", "least_change_taken_as_resolved": "0.65 eV"}}, "failed": {"barrier for electrons": "an error in a change of 1.63 eV, against a bar of 0.50 and 1.60 for predicting no change"}}, "known_limit": "Against 12 measured cases on GaN and SiC, ten of this method's conduction edges were within about 0.8 eV, as often high as low. MgO's was about 3 eV too low, and that of an oxide of Al and Ti 1.5 eV too high. So a change in the barrier for electrons between insulators was no better than predicting none.", "caveats": ["By our own rule, a cell is partly crystallised if its cations' strongest Bragg peak is over half a perfect crystal's. Glassy ones have 0.15 to 0.4 of it, and some lie between.", "The hybrid's gaps of these glasses can miss those of real films by about 2 eV either way. Silica's is 9.9 eV against a measured 8.9 (Afanas'ev and Stesmans, 2000), and MgO's barriers on GaN are 2.3 eV for holes and 0.1 for electrons, against a measured 1.2 and 2.8 (Supardan and colleagues, 2019)."], "quench_ps": 15.3, "partly_crystallised": false, "density_g_cm3": 3.555, "optical_permittivity_zz": 3.912, "gap_ev": {"r2scan": 4.395, "hse06": 5.49, "dielectric_dependent_pbe0": 6.289, "dielectric_dependent_pbe0_with_vibrations": 6.086}, "cations": {"Mg": {"anions_around": 5.0, "median_bond_angstrom": 2.061}, "Sc": {"anions_around": 5.667, "median_bond_angstrom": 2.091}}, "largest_force_left_ev_angstrom": 0.036, "structure_from_learned_potential": {"lattice_angstrom": [[11.011, 0.0, 0.0], [0.0, 11.011, 0.0], [0.0, 0.0, 11.011]], "sites_fractional": [["O", 0.5779, 0.3747, 0.7889], ["O", 0.8808, 0.0351, 0.6209], ["O", 0.488, 0.1659, 0.337], ["Sc", 0.193, 0.1767, 0.8305], ["O", 0.5767, 0.5813, 0.1543], ["O", 0.26, 0.1529, 0.3047], ["Sc", 0.7898, 0.588, 0.5218], ["Sc", 0.7241, 0.2839, 0.9349], ["Sc", 0.5261, 0.5401, 0.7162], ["O", 0.4377, 0.9255, 0.8198], ["Sc", 0.5234, 0.2782, 0.1855], ["O", 0.76, 0.7464, 0.1752], ["O", 0.2974, 0.9078, 0.3236], ["Sc", 0.7535, 0.0711, 0.7557], ["Sc", 0.5798, 0.5212, 0.9829], ["O", 0.186, 0.3521, 0.4405], ["Sc", 0.0144, 0.8545, 0.8602], ["Sc", 0.6833, 0.3253, 0.64], ["O", 0.7595, 0.4861, 0.9959], ["O", 0.4348, 0.6679, 0.4166], ["Mg", 0.3635, 0.2762, 0.3997], ["Sc", 0.2739, 0.0272, 0.461], ["Sc", 0.7554, 0.1367, 0.2074], ["Sc", 0.0047, 0.378, 0.039], ["O", 0.1228, 0.3188, 0.1871], ["O", 0.2241, 0.6924, 0.7407], ["Sc", 0.1073, 0.5222, 0.431], ["O", 0.566, 0.3429, 0.0157], ["O", 0.6056, 0.8527, 0.9939], ["O", 0.9581, 0.6214, 0.4411], ["Mg", 0.5985, 0.1122, 0.4694], ["O", 0.8133, 0.2633, 0.7673], ["O", 0.9517, 0.5252, 0.1468], ["O", 0.0994, 0.2182, 0.9753], ["Sc", 0.5454, 0.7616, 0.1448], ["O", 0.9101, 0.2124, 0.3384], ["Mg", 0.5394, 0.5311, 0.3443], ["O", 0.2599, 0.9708, 0.6394], ["O", 0.9128, 0.7259, 0.9609], ["Mg", 0.5081, 0.0374, 0.972], ["O", 0.6433, 0.6335, 0.8428], ["O", 0.9689, 0.4576, 0.8611], ["O", 0.5835, 0.0993, 0.1382], ["Sc", 0.4378, 0.0705, 0.6749], ["Sc", 0.2298, 0.1638, 0.1205], ["Mg", 0.0672, 0.0282, 0.6442], ["Mg", 0.0565, 0.6668, 0.6392], ["O", 0.4137, 0.5265, 0.8942], ["O", 0.7143, 0.8884, 0.7319], ["O", 0.3653, 0.7526, 0.1444], ["Sc", 0.2391, 0.5363, 0.8502], ["O", 0.6122, 0.1344, 0.6535], ["Sc", 0.9665, 0.3615, 0.7008], ["Sc", 0.4553, 0.0114, 0.2548], ["O", 0.4835, 0.7253, 0.6607], ["O", 0.1023, 0.4875, 0.6271], ["O", 0.3453, 0.2009, 0.5662], ["Sc", 0.2385, 0.3496, 0.6218], ["O", 0.0921, 0.0728, 0.4669], ["O", 0.3804, 0.1529, 0.843], ["O", 0.0205, 0.8404, 0.6795], ["O", 0.169, 0.516, 0.0207], ["Sc", 0.2246, 0.8871, 0.119], ["Mg", 0.5366, 0.8103, 0.4828], ["O", 0.6394, 0.5053, 0.5887], ["O", 0.6594, 0.1199, 0.9052], ["O", 0.4706, 0.9796, 0.5092], ["O", 0.1797, 0.6972, 0.479], ["O", 0.3642, 0.4926, 0.6269], ["Sc", 0.2665, 0.8725, 0.7912], ["O", 0.8561, 0.3994, 0.5575], ["Mg", 0.0368, 0.7731, 0.3795], ["Sc", 0.8451, 0.849, 0.6051], ["O", 0.1302, 0.0014, 0.8349], ["O", 0.1586, 0.7955, 0.9664], ["Sc", 0.97, 0.0858, 0.0276], ["O", 0.0933, 0.2261, 0.6852], ["O", 0.732, 0.0425, 0.3693], ["O", 0.8703, 0.6529, 0.6841], ["Sc", 0.7878, 0.8638, 0.0288], ["Sc", 0.3306, 0.6608, 0.5826], ["O", 0.2014, 0.5605, 0.279], ["O", 0.1061, 0.0274, 0.1277], ["Sc", 0.2927, 0.7197, 0.3098], ["O", 0.2562, 0.3589, 0.8113], ["Sc", 0.8364, 0.591, 0.8582], ["O", 0.3567, 0.0194, 0.0901], ["O", 0.4215, 0.4057, 0.2873], ["O", 0.5667, 0.8635, 0.2919], ["O", 0.843, 0.987, 0.146], ["O", 0.9128, 0.8829, 0.4234], ["Sc", 0.5774, 0.8055, 0.8039], ["Sc", 0.4257, 0.3213, 0.8938], ["Sc", 0.7742, 0.5601, 0.1761], ["Sc", 0.0948, 0.2209, 0.352], ["O", 0.6987, 0.3135, 0.2233], ["Mg", 0.9037, 0.0615, 0.4437], ["O", 0.7143, 0.7668, 0.4866], ["Sc", 0.7574, 0.8647, 0.3261], ["O", 0.727, 0.5252, 0.3507], ["O", 0.8679, 0.2372, 0.0521], ["O", 0.35, 0.2955, 0.0718], ["Sc", 0.2659, 0.4347, 0.1696], ["Sc", 0.0648, 0.6575, 0.0864], ["O", 0.1097, 0.7724, 0.2176], ["Sc", 0.7864, 0.3466, 0.3825], ["O", 0.6548, 0.281, 0.4708], ["O", 0.8871, 0.9737, 0.9068]]}, "structure_after_r2scan": {"lattice_angstrom": [[10.908, -0.017, -0.175], [-0.017, 11.034, 0.306], [-0.175, 0.306, 11.051]], "sites_fractional": [["O", 0.5839, 0.3737, 0.7874], ["O", 0.8837, 0.0335, 0.6243], ["O", 0.4858, 0.1649, 0.3336], ["Sc", 0.1916, 0.177, 0.8351], ["O", 0.5874, 0.582, 0.1305], ["O", 0.2559, 0.1554, 0.3083], ["Sc", 0.7899, 0.5903, 0.5144], ["Sc", 0.7209, 0.2786, 0.9293], ["Sc", 0.5278, 0.5414, 0.7117], ["O", 0.4357, 0.9232, 0.819], ["Sc", 0.5233, 0.2862, 0.1881], ["O", 0.7626, 0.7469, 0.1833], ["O", 0.3023, 0.9071, 0.3217], ["Sc", 0.7611, 0.0676, 0.7598], ["Sc", 0.5901, 0.5163, 0.9726], ["O", 0.1842, 0.3578, 0.4352], ["Sc", 0.0142, 0.8601, 0.8676], ["Sc", 0.6792, 0.323, 0.6394], ["O", 0.7722, 0.4771, 0.9872], ["O", 0.432, 0.6661, 0.4236], ["Mg", 0.3653, 0.2719, 0.4009], ["Sc", 0.2751, 0.0203, 0.4551], ["Sc", 0.7575, 0.1427, 0.2086], ["Sc", 0.9956, 0.3815, 0.0376], ["O", 0.1181, 0.3167, 0.1837], ["O", 0.2248, 0.6841, 0.7402], ["Sc", 0.1003, 0.5273, 0.426], ["O", 0.5691, 0.3378, 0.0132], ["O", 0.6062, 0.8483, 0.9943], ["O", 0.9478, 0.6195, 0.4175], ["Mg", 0.5991, 0.1136, 0.471], ["O", 0.817, 0.2611, 0.7692], ["O", 0.9523, 0.5232, 0.1471], ["O", 0.0939, 0.2207, 0.9727], ["Sc", 0.5478, 0.7553, 0.1468], ["O", 0.9067, 0.217, 0.3445], ["Mg", 0.5369, 0.5096, 0.4031], ["O", 0.2605, 0.9629, 0.6347], ["O", 0.9086, 0.7288, 0.9611], ["Mg", 0.5064, 0.0393, 0.9697], ["O", 0.65, 0.632, 0.8323], ["O", 0.9811, 0.4647, 0.855], ["O", 0.5849, 0.1073, 0.1386], ["Sc", 0.4367, 0.0689, 0.6758], ["Sc", 0.2265, 0.1674, 0.1239], ["Mg", 0.0737, 0.0293, 0.6445], ["Mg", 0.0592, 0.6658, 0.6452], ["O", 0.4177, 0.5216, 0.8844], ["O", 0.719, 0.8854, 0.7377], ["O", 0.3656, 0.7535, 0.1463], ["Sc", 0.2357, 0.5299, 0.8544], ["O", 0.6146, 0.134, 0.6536], ["Sc", 0.9682, 0.3633, 0.7021], ["Sc", 0.4628, 0.0124, 0.2517], ["O", 0.4801, 0.7267, 0.6621], ["O", 0.0993, 0.4874, 0.6174], ["O", 0.3455, 0.2023, 0.5685], ["Sc", 0.239, 0.3496, 0.6178], ["O", 0.0925, 0.0715, 0.4666], ["O", 0.3841, 0.1538, 0.8437], ["O", 0.0236, 0.8363, 0.6915], ["O", 0.1732, 0.5155, 0.0237], ["Sc", 0.2268, 0.8904, 0.1133], ["Mg", 0.5349, 0.8107, 0.4826], ["O", 0.6266, 0.5078, 0.5737], ["O", 0.6628, 0.1123, 0.9046], ["O", 0.4718, 0.98, 0.5118], ["O", 0.1738, 0.6974, 0.4733], ["O", 0.366, 0.4911, 0.6196], ["Sc", 0.2634, 0.8646, 0.7895], ["O", 0.8475, 0.3999, 0.5599], ["Mg", 0.0323, 0.7779, 0.3719], ["Sc", 0.8447, 0.8465, 0.6097], ["O", 0.1375, 0.0017, 0.8301], ["O", 0.1627, 0.7941, 0.9663], ["Sc", 0.9639, 0.0891, 0.033], ["O", 0.094, 0.2278, 0.6826], ["O", 0.7303, 0.0446, 0.3724], ["O", 0.8738, 0.65, 0.6743], ["Sc", 0.7887, 0.8633, 0.0335], ["Sc", 0.3261, 0.6616, 0.5828], ["O", 0.1915, 0.5667, 0.2663], ["O", 0.1069, 0.0269, 0.1269], ["Sc", 0.2925, 0.7208, 0.309], ["O", 0.254, 0.358, 0.8091], ["Sc", 0.8424, 0.5947, 0.8564], ["O", 0.3561, 0.026, 0.09], ["O", 0.4229, 0.4097, 0.2943], ["O", 0.5681, 0.861, 0.2908], ["O", 0.8384, 0.9873, 0.1521], ["O", 0.914, 0.8824, 0.4309], ["Sc", 0.5771, 0.8046, 0.8047], ["Sc", 0.4251, 0.321, 0.8946], ["Sc", 0.7732, 0.5602, 0.1793], ["Sc", 0.0928, 0.2253, 0.3539], ["O", 0.7012, 0.319, 0.224], ["Mg", 0.9047, 0.0603, 0.4472], ["O", 0.7134, 0.7676, 0.4895], ["Sc", 0.7574, 0.8685, 0.3259], ["O", 0.7195, 0.5239, 0.3506], ["O", 0.8638, 0.2377, 0.0574], ["O", 0.3494, 0.3021, 0.0757], ["Sc", 0.2643, 0.4334, 0.1763], ["Sc", 0.0772, 0.6505, 0.1009], ["O", 0.1099, 0.7808, 0.2161], ["Sc", 0.7811, 0.3471, 0.3859], ["O", 0.6377, 0.2915, 0.4685], ["O", 0.889, 0.9804, 0.9114]]}, "run_times": ["r²SCAN and HSE06 on the channel's crystal in our DFT code (8 atoms): 8 s on 16 vCPUs (Intel Xeon).", "melt and quench of the insulator on the channel with PET-MAD, 10 runs (288 atoms): 743 to 9,118 s each on 16 vCPUs (AMD EPYC, Intel Xeon).", "r²SCAN relaxation of the stack in our DFT code, 10 runs (384 atoms): 229 to 581 s each on 16 vCPUs (AMD EPYC, Intel Xeon).", "melt, quench and vibrations of the glass with PET-MAD, on its energy's gradient, 6 runs (108 atoms): 2,770 to 3,437 s each on 4 vCPUs (AMD EPYC).", "r²SCAN relaxation of the glass in our DFT code, 6 runs (108 atoms): 99 to 221 s each on 16 vCPUs (AMD EPYC, Intel Xeon).", "levels of the glass in our DFT code, once with HSE06 and twice with dielectric-dependent PBE0, 6 runs (108 atoms): 236 to 612 s each on 16 vCPUs (AMD EPYC, Intel Xeon)."]}